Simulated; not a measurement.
{"formula": "Sr2Bi2O2S3", "space_group": "C2/m", "property": "point defect", "of": {"defect": "Sr vacancy"}, "method": {"name": "DD-RSH-CAM supercell at one k-point, with the atoms held where r²SCAN left them after a search in PBEsol, and corrected for its size", "program": "VASP 6.6.1, with our DFT code for the band gap and the permittivities, and pydefect 0.10.1 for the correction"}, "notes": ["Charges from +4 to −2 were calculated, in a supercell of 54 atoms whose images lie 10.0 Å apart. There, at one mean-value k-point, away from Γ, VASP relaxed 36 defect structures with PBEsol, and then, with r²SCAN, the best at each charge that the defect held. A relaxation stops, often at its first step in the second functional, once it is predicted to gain under 4 meV more in the first or 8 meV in the second, and that gain is counted. One that runs out of steps may have up to 50 meV left. The size correction (after Kumagai and Oba) uses a static permittivity of 12 to 109 by axis.", "VASP then ran DD-RSH-CAM on six of the defect's structures and on the perfect cell, with the atoms held. Those are the states that were stable in r²SCAN or might become so, and the hybrid hasn't tested any other charge. The valence-band top is the perfect cell's highest level, moved by r²SCAN's step from its k-point to the true top, and the gap of 2.3 eV is DD-RSH-CAM's by our DFT code. These values leave out spin–orbit coupling, which narrows the ground state's gap by 0.47 eV. DD-RSH-CAM's share of exact exchange falls from 100% at short range to 14% at long range, which is the inverse of the crystal's electronic permittivity, and is half way between at 0.4 Å.", "In our tests on nine oxides of Zn, Cd or main-group metals, DD-RSH-CAM's gap was always wider than the measured one, by 0.7 eV on average. So this gap may be too wide, and levels may lie nearer one edge or both than is given.", "The remaining notes are on the crystal's structure and ground state.", "Without spin–orbit coupling, the gap in r²SCAN of a compound of Pb, Bi or Po can be far wider than the real one, as it is in PbTe and Bi₂Te₃.", "With spin–orbit coupling a gap in r²SCAN is usually too narrow, so it needn't be nearer the real one than the gap without."], "caution": "Some of these results are doubtful; see the notes after them.", "structure": {"cell": {"a": 13.143, "b": 3.981, "c": 9.514, "beta": 124.19}, "sites": [["Sr", "4i", 0.0981, 0, 0.3913], ["Bi", "4i", 0.3079, 0, 0.8642], ["O", "4i", 0.313, 0, 0.6509], ["S", "2a", 0, 0, 0], ["S", "4i", 0.3705, 0, 0.2865]], "relaxed_in": "r²SCAN", "starting_structure": "a calculated one, made by putting other elements into a structure from the Materials Project or the Crystallography Open Database and relaxing it with the learned potential PET-OMat"}, "values": {"host_band_gap_eV": 2.27, "stable_charges": null, "transition_levels": [{"charges": "+4/-2", "above_valence_band_eV": null, "below_conduction_band_eV": null}]}, "ground_state": {"method": "r²SCAN", "program": "our DFT code", "energy_above_hull_meV_per_atom": 0, "magnetic_order": "none"}, "notes_on_the_results": {"notes": ["As the Fermi level rises through the gap, the defect's charge seems to go from +4 to −2. (+4/−2) isn't settled: at a charge of +2, a further electron may well be held like the one before it, but this method can't show by how much. The charge of −2 may not be stable at all, since the state at a charge of +2 may lie lower.", "Counting from the valence-band top, the study from r²SCAN's energies, in HSE06's gap of 2.1 eV, has (+4/−2) at 0.66 eV. That puts (+4/−2) 1.42 eV below HSE06's conduction-band bottom.", "At a charge of −2, its 3 nearest O (at first 2.45 to 2.50 Å away) move about 0.25 Å outwards. At a charge of +4, one S atom nearby moves 3.7 Å, into the empty site, and then has 3 O at 1.55 to 1.59 Å.", "At a charge of +3, DD-RSH-CAM leaves a force of 2.0 eV/Å, net of any in the perfect cell, on an atom of a localised state that misses being stable by 0.19 eV, so that state might gain up to some tenths of an eV by relaxing.", "At a charge of +2 at least one starting structure didn't settle, or rearranged the whole cell, and is left out. At a charge of 0 or above, the vacancy's holes can bond the anions around it in many ways. So further starting structures brought those anions together, or moved one towards the empty site. The most promising new structures, if any, were also relaxed in r²SCAN, and count where it finds them clearly lower. A still lower one isn't ruled out.", "These further numbers aren't settled. By DD-RSH-CAM's own states, at +4, +3, +2, +1, 0 and −2, (+4/−2) lies 1.09 eV above the valence-band top, and (+3/+2) lies 0.21 eV inside the conduction band.", "At a charge of +4 it has in effect become S on Sr's site beside a vacancy of S. No barrier to that change was calculated, so a plain vacancy may persist, with other levels. Only the nearest neighbours are listed, so longer bonds may be left out."], "on_the_method": {"known_error": "This sort of defect wasn't checked systematically, but donors' levels deeper than 0.1 eV were 0.4 eV from measured ones on average, and anion vacancies' 0.2 eV."}}, "run_times": {"this_property": ["Our DFT code, r²SCAN DFPT permittivity and Born charges with their ground state (9 atoms, 81 k-points, further k-points of its own for the field's response): 38 s on 16 vCPUs (AMD EPYC).", "Our DFT code, RPA@r²SCAN dielectric matrix at one q-point with its ground state (9 atoms, 3 k-points, 859 empty bands, 150 eV screening cutoff): 15 s on 16 vCPUs (AMD EPYC).", "Our DFT code, DD-RSH-CAM single point (9 atoms, 54 k-points): 35 s on 16 vCPUs (Intel Xeon).", "Our DFT code, DD-RSH-CAM's screened stand-in single point with band energies (9 atoms, 54 k-points, bands at 4 k-points): 72 s on 16 vCPUs (Intel Xeon).", "Our DFT code, r²SCAN single point (9 atoms, 48 k-points): 7 s on 4 vCPUs (AMD EPYC).", "Our DFT code, HSE06 single point with band energies (9 atoms, 54 k-points, bands at 4 k-points): 1.7 min on 16 vCPUs (Intel Xeon).", "Our DFT code, r²SCAN single point with band energies (9 atoms, 108 k-points, bands at 4 k-points): 9 s on 4 vCPUs (Intel Xeon 6975P-C).", "Our DFT code, r²SCAN DFPT Γ-point phonons, permittivity and Born charges with their ground state (9 atoms, 81 k-points, further k-points of its own for the field's response): 54 s on 16 vCPUs (AMD EPYC).", "Our DFT code, r²SCAN DFPT Γ-point phonons with their ground state (9 atoms, 300 k-points): 41 s on 16 vCPUs (AMD EPYC).", "pydefect, finite-size charge corrections, 46 runs: 1 to 4 s each on 4 vCPUs, summing to 1.7 min.", "Its runs, timed or not, include those on the perfect crystal, and the semilocal search for the defect's structures."]}}